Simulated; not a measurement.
{"fragment": "Al(CH3CH(CH2)CH3)(Me-amd)", "formula": "AlC8H18N2", "abbreviations": {"CH3CH(CH2)CH3": "isobutyl, C4H9", "Me-amd": "N,N'-dimethylacetamidinate, C4H9N2"}, "face": "RhAl(110)", "about": "Part of a network of reactions for the thermal atomic layer deposition of RhAl on itself. The slab was cut from the crystal at rev-vdW-DF2's lattice (a = 2.990 Å), and is 6.4 Å thick, with its lowest 50% of atoms held and Al and Rh outermost. In rev-vdW-DF2 it had the lowest surface energy of 8 endings of 5 low-index faces that aren't polar, each in its smallest cell, at chemical potentials midway between those of the film's equilibria with its two neighbouring solids. In rev-vdW-DF2's tests of this slab with Cl, CO and an adatom, a finer k-mesh than the energies' moved an energy of adsorption by up to 0.04 eV (2.3%), a wider cell (where the site was the same) by 0.009 eV (0.5%), and more held layers by 0.06 eV (3.7%), where the percentages are of those energies' mean size.", "method": "Plane-wave PAW DFT. rev-vdW-DF2 made the structures and vibrations, from starts that learned potentials proposed, and r²SCAN+rVV10, optB88-vdW and RPBE are single points on those structures. optB88-vdW is close kin to rev-vdW-DF2, so their agreement shows little, and RPBE has no dispersion, so it binds large fragments too weakly. A star marks what is adsorbed. Each fragment is alone in its cell on a clean face, where a film that grows is crowded and rough. Energies are electronic, with no zero-point energy unless they say so. The slab is Al56Rh56, with its lowest 56 atoms held, in a cell of 1.77 nm² by 25 Å, with a dipole correction. Its k-mesh is 2×2 shifted for structures and 2×2 shifted for energies, which are extrapolated from a Gaussian smearing of 0.2 eV. Each energy had a search for lower electronic states. rev-vdW-DF2's also tested for a magnet, and the other methods have spin only where it found one. Free molecules and solids were relaxed in rev-vdW-DF2 too, in cells and meshes of their own, and each method has one cutoff for them and the slab. Atoms count as bonded within 1.22 times the sum of their covalent radii plus 0.1 Å, and hollows of different stacking aren't told apart. Wavenumbers are with the slab held still, so by the reduced mass the stretch of a bond to one of its atoms is too low, by up to about half where that atom is much the lighter.", "search": "The learned potential PET-MAD relaxed 112 starts, which were made by docking it at random sites. It then tried 96 changes to the lowest. Another learned potential relaxed 144 more starts. DFT relaxed 4 of the proposed structures.", "known_errors": ["Against 9 binding energies of H, O and small molecules on Ru, Rh and Ir, derived from measurements, the mean absolute error was 0.33 eV (29% of the mean size) in rev-vdW-DF2, 0.49 (43%) in r²SCAN+rVV10, 0.33 (29%) in optB88-vdW and 0.29 (25%) in RPBE. In rev-vdW-DF2, all of them were too strong. RPBE's error is mostly that of NH₃ and two alkanes, which it binds too weakly or not at all. In rev-vdW-DF2, 7 differences between them of over 0.2 eV (0.61 on average) were 25% off, and 100% had the right sign. So rev-vdW-DF2 missed our pass mark (0.2 eV and 25%, with differences under 50% off and 85% right in sign). Trends between faces are barely tested. No measured case had a halogen, a precursor or a large ligand, or was on Mo or a compound.", "In all 26 whole reactions that were checked against tabulated enthalpies (of metal halides, carbonyls and RuO₄), all four methods put the way from the gaseous precursor to the film too far uphill, by a mean 1.6 to 1.9 eV a molecule (47% to 57% of the mean size). Their spread doesn't show this error, and how it's shared among the steps is unknown.", "A random 75 early fragments were searched again, about three times as hard and from another seed. In rev-vdW-DF2 that found a state over 0.1 eV lower (3% of a mean formation energy) in 6 of them, by at most 0.8 eV. The larger ones among them had had about 50 to 65 starts on PET-MAD, where later ones have 112."], "formation_energy_eV": {"reaction": "Al(solid) + 8 CH4(g) + 2 NH3(g) → Al(CH3CH(CH2)CH3)(Me-amd)* + 10 H2(g)", "rev-vdW-DF2": 3.75, "r²SCAN+rVV10": 4.44, "optB88-vdW": 3.38, "RPBE": 7.0, "range": "3.62 eV, 78% of their mean size (1.06 eV without RPBE)", "signs": "agree"}, "in_rev-vdW-DF2": {"bonded": "Al to 1 Al and 1 Rh; N to 1 Al", "bonds_to_the_slab_Å": {"Al1–Rh(s)": [2.43], "Al1–Al(s)": [2.93], "N25–Al(s)": [2.2]}, "own_bonds_Å": {"Al1–C2": 1.99, "C2–C5": 1.53, "C5–C7": 1.53, "C5–C11": 1.53, "Al1–N19": 1.98, "C15–N19": 1.45, "Al1–C20": 2.44, "N19–C20": 1.31, "C20–C21": 1.49, "Al1–N25": 2.05, "C20–N25": 1.39, "N25–C26": 1.47}, "bader_charge_e": 0.5, "bader_charges_e": {"Al1": 2.17, "C2": -0.65, "C5": 0.07, "C7": 0.02, "C11": 0.02, "C15": 0.34, "N19": -1.35, "C20": 0.96, "C21": 0.0, "N25": -1.43, "C26": 0.31}, "work_function_eV": {"clean": 5.02, "with_it": 4.12}, "d_band_centre_of_the_bonded_atoms_when_clean_eV": -1.62, "largest_move_of_a_slab_atom_Å": 0.3, "wavenumbers_cm-1": "30 45 56 69 77 96 107 110 118 128 132 156 174 194 219 231 243 262 272 280 309 314 347 377 420 440 543 555 600 617 642 789 803 890 927 931 939 991 1002 1032 1039 1085 1098 1116 1127 1140 1151 1171 1178 1256 1271 1309 1342 1353 1360 1381 1390 1401 1409 1414 1419 1430 1431 1435 1441 1442 1445 1448 1567 2495 2879 2891 2908 2918 2918 2923 2932 2959 2963 2970 2976 2980 2984 2986 2989 3017 3045", "poses_and_their_eV_above_it_on_the_structures_mesh": [["Al to 1 Al and 1 Rh; N to 1 Al", 0.0], ["Al to 1 Al and 1 Rh; N to 1 Al", 0.04], ["Al to 1 Al and 1 Rh; N to 1 Al", 0.14]], "structure_Å": "Al1 0.00 0.00 2.24; C2 1.44 0.43 3.54; H3 1.01 0.56 4.55; H4 2.05 -0.49 3.59; C5 2.34 1.63 3.20; H6 2.55 1.61 2.08; C7 3.70 1.58 3.89; H8 4.23 0.65 3.63; H9 4.33 2.43 3.58; H10 3.58 1.61 4.98; C11 1.62 2.95 3.48; H12 0.68 3.04 2.92; H13 2.24 3.82 3.21; H14 1.38 3.03 4.56; C15 -1.50 -2.59 3.50; H16 -1.58 -2.65 4.60; H17 -2.39 -3.06 3.05; H18 -0.62 -3.18 3.19; N19 -1.32 -1.22 3.06; C20 -2.26 -0.30 3.11; C21 -3.62 -0.46 3.71; H22 -3.66 0.03 4.70; H23 -4.37 0.04 3.07; H24 -3.89 -1.51 3.83; N25 -1.84 0.86 2.49; C26 -2.31 2.13 3.07; H27 -1.99 2.23 4.12; H28 -1.87 2.96 2.49; H29 -3.40 2.23 3.00; Al(s) -2.04 0.84 0.30; Rh(s) 0.39 -0.07 -0.16"}, "run_times": ["a search for a fragment's poses with the learned potential PET-MAD (141 atoms): 1,623 s on 16 vCPUs (AMD EPYC).", "relaxations with a learned potential, and not DFT (141 atoms): 41 s on one shared H100.", "rev-vdW-DF2 relaxation of a slab, 5 runs (112 to 141 atoms): 67 to 652 s each on 16 vCPUs (AMD EPYC, Intel Xeon).", "rev-vdW-DF2 single point on a slab, with a search for lower electronic states, 3 runs (112 to 141 atoms): 44 to 835 s each on 16 vCPUs (AMD EPYC, Intel Xeon).", "r²SCAN+rVV10 single point on a slab, with a search for lower electronic states, 2 runs (112 to 141 atoms): 207 to 214 s each on 16 vCPUs (AMD EPYC).", "optB88-vdW single point on a slab, with a search for lower electronic states, 2 runs (112 to 141 atoms): 58 to 81 s each on 16 vCPUs (AMD EPYC, Intel Xeon).", "RPBE single point on a slab, with a search for lower electronic states, 2 runs (112 to 141 atoms): 45 to 72 s each on 16 vCPUs (AMD EPYC, Intel Xeon).", "rev-vdW-DF2 force constants of an adsorbate by finite differences in the DFT code, 5 runs (141 atoms): 703 to 1,751 s each on 16 vCPUs (AMD EPYC, Intel Xeon)."]}